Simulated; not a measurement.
{"material": "amorphous Si₉₂Ti₈ oxynitride with 26% N", "family": "silicate, aluminate and oxynitride glasses", "design": {"Al": 0, "Mg": 0, "Sr": 0, "La": 0, "Y": 0, "Sc": 0, "Ta": 0, "Ti": 8, "nitrogen": 26}, "nominal_atomic_percent": {"Si": 33.21, "Ti": 2.89, "O": 47.28, "N": 16.61}, "method": "A learned potential (a NEP fitted to r²SCAN) cooled 16 melts of about 398 atoms from 4166 K at 7 K/ps in LAMMPS. Anions were kept from pairing in the melts, and any percentage of N in the name is of the anions. The densities and neighbours are the potential's, at 300 K, over the 16 that stayed amorphous. The mean coordination counts the anions around a cation, which lie within 2.1 Å of Si and 2.55 Å of Ti, or 0.1 Å more for nitrogen. The neighbours are counted in the same way. The rest are means over small cells, which the potential quenched faster. r²SCAN in the DFT code relaxed the atoms without spin, in a cell whose volume the potential had set, and HSE06 was run on the result. A gap lies between a cell's highest filled and lowest empty levels at Γ, so tail and defect states count. The formation energy is from the elements' crystals and O₂ and N₂ molecules, with no correction. The quench is many orders of magnitude faster than any real melt's, and the glass has no hydrogen or pores, so a deposited film may be denser or lighter. This composition may crystallise, unmix or lose nitrogen when it is really melted.", "check_against_measurements": {"summary": "This method's density was compared with 56 measurements on bulk silicate, aluminate and oxynitride glasses, of which 23 were new after the potential's last refit. It was 4% low on average and 11% low at worst, in the only glass with Ta, and a change between two glasses was off by 3.7% (root mean square). Only one glass had Ti, and every one with nitrogen also had Mg, Sr, Sc, Y or La. The number density is the same quantity over the known mean mass, so it has the same errors. No deposited film was compared, and nor was any gap, formation energy or coordination number.", "properties": {"density": {"bar": "met", "least_change_taken_as_resolved": "8%"}, "number density": {"bar": "met", "least_change_taken_as_resolved": "8%"}}}, "density_g_per_cm3": {"mean": 2.551, "standard_error": 0.011}, "atoms_per_nm3": {"mean": 74.557, "standard_error": 0.322}, "mean_coordination": {"mean": 4.05, "standard_error": 0.005}, "formation_energy_ev_per_atom": {"mean": -2.351, "standard_error": 0.009}, "r2scan_gap_ev": {"mean": 1.59, "standard_error": 0.15}, "hse06_gap_ev": {"mean": 2.715, "standard_error": 0.157}, "each_glass_density_g_per_cm3": [2.504, 2.579, 2.536, 2.569, 2.523, 2.545, 2.574, 2.597, 2.567, 2.515, 2.56, 2.574, 2.44, 2.567, 2.53, 2.634], "neighbours": {"Si": {"O": {"number": 2.656, "distance_angstrom": 1.632}, "N": {"number": 1.344, "distance_angstrom": 1.737}}, "Ti": {"O": {"number": 2.864, "distance_angstrom": 1.922}, "N": {"number": 1.755, "distance_angstrom": 2.011}}}, "small_cells": {"asked": 6, "relaxed": 6, "with_hse06": 6, "whose_relaxation_ended_early": 0, "with_crystalline_order": 0}, "run_times": ["a learned potential's quench at 7 K/ps in LAMMPS, 4 melts to a run, 4 runs (396 to 399 atoms): 3,130 to 5,425 s each on 4 vCPUs (AMD EPYC, Intel Xeon).", "a learned potential's quench of 6 small cells in LAMMPS (83 atoms): 300 s on 4 vCPUs (AMD EPYC).", "r²SCAN relaxation, 6 runs (78 to 83 atoms): 28 to 103 s each on 16 vCPUs (AMD EPYC, Intel Xeon).", "r²SCAN single point, 6 runs (78 to 83 atoms): 6 to 8 s each on 16 vCPUs (AMD EPYC).", "HSE06 single point, 6 runs (78 to 83 atoms): 13 to 22 s each on 16 vCPUs (AMD EPYC, Intel Xeon)."]}